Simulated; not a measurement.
{"material": "amorphous Zn₀.₆Al₀.₄O₁.₂ on Si₃Ge", "family": "amorphous insulators on silicon, germanium and other cubic channels", "design": {"channel": "Si3Ge", "host": "Zn", "guest": "Al", "share": 0.4, "nitrogen": 0}, "what": "one cell of amorphous Zn₀.₆Al₀.₄O₁.₂", "formula": "Al24Zn36O72", "method": "Quenched from the melt with the learned potential PET-MAD, which also gave the vibrations, and relaxed with its cell in r²SCAN (our DFT code). The gap with vibrations is from one snapshot, so its difference from the gap at rest is noisy. A gap is at Γ. It passes over one filled level for every 20 anions, and up to as many empty ones that are spread over fewer than ten atoms. The optical permittivity is from r²SCAN in VASP.", "check_against_measurements": {"summary": "This method failed its check, against internal photoemission from one group on 12 channels and photoemission from seven groups on silicon. Between channels, a change in the insulator's conduction edge over the channel's valence edge was 0.68 eV off (root mean square), where 0.5 was allowed and predicting no change gives 0.70. A change of insulator was 0.69 eV off for electrons, against 0.64, and 0.87 for holes, against 0.92. Without silica, both were about twice as far off as predicting no change. Against internal photoemission, the conduction edges of insulators other than silica lay 0.5 eV too low on silicon, on average, and 0.5 eV too high on germanium. Barriers for holes were 0.7 eV too high on average, and Al₂O₃'s and HfO₂'s on silicon 0.9 to 2.3 eV too high. Nine of the alloy channels weren't compared, SiGe among them. The channel's gap, which the barrier for electrons subtracts, is unchecked, as are the density, the permittivity and the bonds.", "properties": {}}, "caveats": ["By our own rule, a cell is partly crystallised if its cations' strongest Bragg peak is over half a perfect crystal's. Glassy ones have 0.15 to 0.4 of it, and some lie between.", "The hybrid's gaps of these glasses can miss those of real films by about 2 eV either way. Silica's is 9.9 eV against a measured 8.9 (Afanas'ev and Stesmans, 2000)."], "quench_ps": 15.3, "partly_crystallised": false, "density_g_cm3": 4.204, "optical_permittivity_zz": 3.26, "gap_ev": {"r2scan": 2.344, "hse06": 3.561, "dielectric_dependent_pbe0": 4.858, "dielectric_dependent_pbe0_with_vibrations": 4.671}, "cations": {"Al": {"anions_around": 4.292, "median_bond_angstrom": 1.783}, "Zn": {"anions_around": 4.056, "median_bond_angstrom": 1.991}}, "largest_force_left_ev_angstrom": 0.044, "structure_from_learned_potential": {"lattice_angstrom": [[11.859, 0.0, 0.0], [0.0, 11.859, 0.0], [0.0, 0.0, 11.859]], "sites_fractional": [["O", 0.3002, 0.2322, 0.9973], ["Al", 0.6543, 0.0906, 0.4947], ["Al", 0.6155, 0.1222, 0.7598], ["Zn", 0.6943, 0.3215, 0.3422], ["O", 0.6195, 0.1875, 0.3878], ["O", 0.5185, 0.1966, 0.8506], ["O", 0.4197, 0.9451, 0.589], ["O", 0.8306, 0.796, 0.0533], ["Al", 0.928, 0.0713, 0.0197], ["O", 0.0263, 0.4472, 0.3408], ["Zn", 0.7417, 0.2441, 0.9322], ["O", 0.9994, 0.3849, 0.1076], ["O", 0.8162, 0.6246, 0.4287], ["Zn", 0.934, 0.8493, 0.679], ["O", 0.6423, 0.3629, 0.9921], ["O", 0.3947, 0.0899, 0.429], ["Zn", 0.8997, 0.8743, 0.1836], ["Zn", 0.6541, 0.872, 0.313], ["Al", 0.1582, 0.386, 0.3641], ["O", 0.2817, 0.4464, 0.6293], ["O", 0.5435, 0.5989, 0.8116], ["O", 0.2472, 0.4969, 0.405], ["Zn", 0.5442, 0.3465, 0.1401], ["O", 0.0932, 0.8321, 0.7303], ["O", 0.952, 0.2479, 0.6138], ["Al", 0.3236, 0.382, 0.9883], ["O", 0.9473, 0.7194, 0.2439], ["O", 0.5626, 0.3861, 0.7188], ["Al", 0.8595, 0.8767, 0.9296], ["Zn", 0.1948, 0.8295, 0.1501], ["Al", 0.2377, 0.4462, 0.77], ["Zn", 0.9337, 0.3486, 0.2455], ["O", 0.8249, 0.8837, 0.3341], ["Zn", 0.6417, 0.3165, 0.6019], ["Zn", 0.9922, 0.3602, 0.7255], ["O", 0.4013, 0.8054, 0.4216], ["Al", 0.9014, 0.744, 0.3926], ["Zn", 0.6243, 0.4627, 0.8489], ["O", 0.1943, 0.0253, 0.7984], ["Al", 0.3324, 0.7918, 0.9831], ["O", 0.046, 0.1707, 0.9692], ["O", 0.6963, 0.6459, 0.6411], ["Zn", 0.3735, 0.0935, 0.6062], ["Al", 0.3119, 0.5463, 0.5283], ["Zn", 0.9189, 0.6526, 0.0962], ["O", 0.9885, 0.0099, 0.6444], ["O", 0.6444, 0.7795, 0.9311], ["Zn", 0.4936, 0.1376, 0.2995], ["O", 0.4287, 0.8199, 0.8795], ["Al", 0.3412, 0.8065, 0.5653], ["O", 0.6109, 0.8272, 0.1572], ["O", 0.7642, 0.6152, 0.15], ["O", 0.4295, 0.6235, 0.2505], ["Zn", 0.529, 0.6115, 0.6477], ["O", 0.495, 0.969, 0.2812], ["Al", 0.1304, 0.4503, 0.1266], ["Zn", 0.7122, 0.5802, 0.3061], ["Al", 0.6889, 0.7317, 0.0725], ["Zn", 0.2414, 0.1308, 0.4121], ["Zn", 0.7244, 0.692, 0.7998], ["O", 0.7913, 0.0044, 0.9662], ["Zn", 0.8117, 0.5352, 0.5818], ["O", 0.1528, 0.5899, 0.1793], ["O", 0.1617, 0.2736, 0.4559], ["O", 0.0016, 0.0326, 0.4041], ["O", 0.0388, 0.7102, 0.4421], ["O", 0.9252, 0.3726, 0.881], ["O", 0.4486, 0.2164, 0.1679], ["O", 0.4462, 0.7486, 0.6542], ["Al", 0.4895, 0.9171, 0.1444], ["Zn", 0.0435, 0.1418, 0.5242], ["O", 0.1788, 0.578, 0.7957], ["O", 0.7448, 0.3946, 0.5128], ["Zn", 0.1741, 0.1728, 0.8674], ["O", 0.6187, 0.714, 0.3759], ["Al", 0.1423, 0.977, 0.6622], ["O", 0.379, 0.6526, 0.9994], ["O", 0.2544, 0.6779, 0.5616], ["O", 0.4153, 0.4422, 0.0899], ["O", 0.9818, 0.5983, 0.9595], ["O", 0.7615, 0.5509, 0.8917], ["O", 0.8632, 0.8335, 0.5277], ["O", 0.9644, 0.0234, 0.1617], ["O", 0.1835, 0.7836, 0.9873], ["O", 0.2119, 0.3657, 0.2219], ["Zn", 0.8728, 0.2937, 0.4859], ["O", 0.1813, 0.1216, 0.2591], ["Zn", 0.4934, 0.8786, 0.7324], ["O", 0.3615, 0.3985, 0.846], ["Zn", 0.1438, 0.6182, 0.9481], ["Al", 0.9664, 0.292, 0.9958], ["Zn", 0.1568, 0.6926, 0.6873], ["O", 0.1951, 0.4537, 0.9949], ["O", 0.8441, 0.8046, 0.8029], ["O", 0.6458, 0.4352, 0.24], ["Al", 0.4752, 0.6789, 0.3851], ["O", 0.1927, 0.1036, 0.5825], ["O", 0.1286, 0.8898, 0.2752], ["O", 0.4544, 0.576, 0.4923], ["O", 0.5967, 0.1572, 0.6155], ["O", 0.6113, 0.9518, 0.4609], ["Zn", 0.7065, 0.4939, 0.0621], ["Al", 0.4519, 0.5847, 0.1081], ["Al", 0.5132, 0.6954, 0.9154], ["O", 0.7523, 0.1784, 0.7835], ["Zn", 0.6356, 0.9529, 0.9396], ["O", 0.8528, 0.2081, 0.0421], ["Al", 0.45, 0.3037, 0.7685], ["Al", 0.0674, 0.0276, 0.2675], ["Al", 0.46, 0.9489, 0.4336], ["O", 0.9889, 0.944, 0.9528], ["O", 0.1496, 0.3207, 0.7662], ["O", 0.8473, 0.2624, 0.3347], ["Zn", 0.289, 0.5485, 0.2605], ["Al", 0.9022, 0.5197, 0.8583], ["Zn", 0.8658, 0.116, 0.6842], ["O", 0.5204, 0.0132, 0.0374], ["Zn", 0.275, 0.2161, 0.1657], ["O", 0.3554, 0.8587, 0.1133], ["Zn", 0.7097, 0.7444, 0.5154], ["Zn", 0.1387, 0.8317, 0.4286], ["Zn", 0.0547, 0.6071, 0.3166], ["O", 0.58, 0.6189, 0.0462], ["Al", 0.8746, 0.9688, 0.4552], ["Zn", 0.1222, 0.9025, 0.8807], ["O", 0.7992, 0.0767, 0.5227], ["O", 0.9196, 0.5115, 0.7071], ["Zn", 0.4499, 0.1498, 0.9987], ["Zn", 0.2234, 0.2811, 0.6127], ["O", 0.3676, 0.2327, 0.6729], ["O", 0.2119, 0.8906, 0.5545], ["O", 0.6044, 0.9794, 0.781]]}, "structure_after_r2scan": {"lattice_angstrom": [[12.256, 0.077, -0.064], [0.077, 11.4, -0.116], [-0.064, -0.116, 11.742]], "sites_fractional": [["O", 0.3013, 0.2357, 0.9907], ["Al", 0.6592, 0.089, 0.4928], ["Al", 0.6172, 0.1186, 0.7571], ["Zn", 0.6959, 0.3216, 0.3403], ["O", 0.6243, 0.1802, 0.3797], ["O", 0.5199, 0.1953, 0.8498], ["O", 0.4185, 0.9342, 0.5889], ["O", 0.8208, 0.8148, 0.0562], ["Al", 0.9736, 0.0919, 0.0346], ["O", 0.047, 0.4592, 0.3419], ["Zn", 0.7432, 0.1956, 0.9528], ["O", 0.9958, 0.4201, 0.1104], ["O", 0.8231, 0.612, 0.4184], ["Zn", 0.9209, 0.8368, 0.6865], ["O", 0.6483, 0.3443, 0.9962], ["O", 0.3986, 0.0914, 0.4379], ["Zn", 0.8965, 0.8825, 0.1903], ["Zn", 0.6609, 0.8716, 0.3106], ["Al", 0.1664, 0.3786, 0.3579], ["O", 0.2951, 0.4413, 0.6256], ["O", 0.5545, 0.5967, 0.8107], ["O", 0.2812, 0.4587, 0.3953], ["Zn", 0.5439, 0.3399, 0.1342], ["O", 0.0731, 0.8277, 0.7321], ["O", 0.9545, 0.2519, 0.6112], ["Al", 0.3164, 0.3921, 0.9881], ["O", 0.9512, 0.7208, 0.2446], ["O", 0.5528, 0.3875, 0.7168], ["Al", 0.8305, 0.9068, 0.9326], ["Zn", 0.2166, 0.7751, 0.1728], ["Al", 0.243, 0.4539, 0.7622], ["Zn", 0.9359, 0.3796, 0.2541], ["O", 0.827, 0.888, 0.3403], ["Zn", 0.6378, 0.32, 0.602], ["Zn", 0.9995, 0.3755, 0.7165], ["O", 0.4075, 0.7986, 0.4234], ["Al", 0.8946, 0.7424, 0.3967], ["Zn", 0.6311, 0.4508, 0.8518], ["O", 0.1684, 0.0275, 0.8045], ["Al", 0.3291, 0.7926, 0.9812], ["O", 0.0742, 0.1962, 0.9928], ["O", 0.687, 0.6586, 0.6336], ["Zn", 0.3653, 0.0833, 0.6151], ["Al", 0.3263, 0.5333, 0.5171], ["Zn", 0.9138, 0.6604, 0.092], ["O", 0.9787, 0.0058, 0.6235], ["O", 0.6381, 0.7783, 0.9329], ["Zn", 0.4895, 0.1413, 0.3038], ["O", 0.4298, 0.826, 0.8855], ["Al", 0.3406, 0.794, 0.5624], ["O", 0.6073, 0.8251, 0.1592], ["O", 0.7668, 0.6168, 0.1453], ["O", 0.4343, 0.6204, 0.2501], ["Zn", 0.5304, 0.6004, 0.6471], ["O", 0.4986, 0.966, 0.2903], ["Al", 0.131, 0.4705, 0.1287], ["Zn", 0.7125, 0.581, 0.304], ["Al", 0.6885, 0.733, 0.071], ["Zn", 0.2487, 0.1224, 0.4144], ["Zn", 0.7149, 0.6946, 0.7983], ["O", 0.7409, 0.0233, 0.9668], ["Zn", 0.8054, 0.5468, 0.5729], ["O", 0.1773, 0.6056, 0.1953], ["O", 0.1587, 0.2674, 0.4542], ["O", 0.0109, 0.0264, 0.4013], ["O", 0.0286, 0.7201, 0.4557], ["O", 0.9429, 0.3833, 0.8748], ["O", 0.4408, 0.2193, 0.172], ["O", 0.4219, 0.7265, 0.6658], ["Al", 0.4832, 0.9104, 0.1523], ["Zn", 0.0497, 0.1504, 0.5172], ["O", 0.1777, 0.5883, 0.7764], ["O", 0.7381, 0.3924, 0.5124], ["Zn", 0.1794, 0.1852, 0.8654], ["O", 0.6221, 0.7124, 0.378], ["Al", 0.1282, 0.9726, 0.6661], ["O", 0.3843, 0.6487, 0.9925], ["O", 0.2517, 0.6659, 0.5278], ["O", 0.4075, 0.4429, 0.0975], ["O", 0.9757, 0.6194, 0.949], ["O", 0.7613, 0.5464, 0.8913], ["O", 0.8518, 0.8317, 0.5344], ["O", 0.9934, 0.0131, 0.1609], ["O", 0.1848, 0.787, 0.9815], ["O", 0.2053, 0.3628, 0.2088], ["Zn", 0.8615, 0.2838, 0.4866], ["O", 0.193, 0.1129, 0.2597], ["Zn", 0.4832, 0.8663, 0.7316], ["O", 0.3595, 0.408, 0.8476], ["Zn", 0.1302, 0.6296, 0.9255], ["Al", 0.9759, 0.3135, 0.9984], ["Zn", 0.1507, 0.6978, 0.6567], ["O", 0.1918, 0.4698, 0.9951], ["O", 0.8238, 0.8204, 0.8076], ["O", 0.6424, 0.4347, 0.2348], ["Al", 0.4846, 0.6716, 0.3837], ["O", 0.1903, 0.0937, 0.5824], ["O", 0.1533, 0.873, 0.2862], ["O", 0.4647, 0.5654, 0.4897], ["O", 0.5965, 0.1558, 0.612], ["O", 0.615, 0.9408, 0.4728], ["Zn", 0.7079, 0.4831, 0.0666], ["Al", 0.4569, 0.5886, 0.1067], ["Al", 0.5124, 0.6926, 0.9161], ["O", 0.7504, 0.176, 0.7802], ["Zn", 0.6014, 0.9487, 0.9355], ["O", 0.8776, 0.2117, 0.0413], ["Al", 0.4464, 0.3046, 0.7714], ["Al", 0.0882, 0.011, 0.2728], ["Al", 0.4647, 0.9444, 0.4391], ["O", 0.961, 0.9744, 0.9364], ["O", 0.1523, 0.3295, 0.76], ["O", 0.8499, 0.2799, 0.3273], ["Zn", 0.3204, 0.5033, 0.2486], ["Al", 0.8979, 0.5295, 0.8523], ["Zn", 0.8652, 0.1245, 0.6829], ["O", 0.4993, 0.0098, 0.0442], ["Zn", 0.2728, 0.2079, 0.1565], ["O", 0.3555, 0.8436, 0.1221], ["Zn", 0.692, 0.7829, 0.5273], ["Zn", 0.1472, 0.822, 0.4385], ["Zn", 0.0666, 0.6244, 0.3226], ["O", 0.5814, 0.612, 0.046], ["Al", 0.892, 0.9726, 0.4743], ["Zn", 0.0976, 0.8993, 0.8874], ["O", 0.8013, 0.0889, 0.5155], ["O", 0.9128, 0.5255, 0.7001], ["Zn", 0.4462, 0.1529, 0.9944], ["Zn", 0.2252, 0.2772, 0.6113], ["O", 0.356, 0.2223, 0.6917], ["O", 0.2113, 0.8725, 0.579], ["O", 0.5942, 0.971, 0.7708]]}, "run_times": ["r²SCAN and HSE06 on the channel's crystal in our DFT code (8 atoms): 120 s on 16 vCPUs (Intel Xeon).", "melt, quench and vibrations of the glass with PET-MAD, 6 runs (132 atoms): 1,769 to 4,527 s each on 4 vCPUs (AMD EPYC, Intel Xeon).", "r²SCAN relaxation of the glass in our DFT code, 6 runs (132 atoms): 262 to 813 s each on 16 vCPUs (Intel Xeon).", "levels of the glass in our DFT code, once with HSE06 and twice with dielectric-dependent PBE0, 6 runs (132 atoms): 365 to 1,210 s each on 16 vCPUs (AMD EPYC, Intel Xeon).", "melt and quench of the insulator on the channel with PET-MAD, 10 runs (258 atoms): 641 to 1,588 s each on 16 vCPUs (AMD EPYC, Intel Xeon).", "r²SCAN relaxation of the stack in our DFT code, 10 runs (258 atoms): 166 to 544 s each on 16 vCPUs (AMD EPYC, Intel Xeon)."]}